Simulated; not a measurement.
{"formula": "BaTe3", "space_group": "P-42_1m", "property": "point defect", "of": {"defect": "Sb on Te's site", "site": ["Te", "2c", 0, 0.5, 0.1175]}, "method": {"name": "DD-RSH-CAM supercell at one k-point, with the atoms held where r²SCAN+rVV10 left them after a search in PBEsol, and corrected for its size", "program": "VASP 6.6.1, with our DFT code for the band gap and the permittivities, and pydefect 0.10.1 for the correction", "known_error": "Four deep acceptors' levels were 0.4 to 1.2 eV deeper than measured."}, "notes": ["VASP then ran DD-RSH-CAM on four of the defect's structures and on the perfect cell, with the atoms held. Those are the states that were stable in r²SCAN or might become so, and the hybrid hasn't tested any other charge. The valence-band top is the perfect cell's highest level, moved by r²SCAN's step from its k-point to the true top, and the gap of 1.5 eV is DD-RSH-CAM's by our DFT code. These values leave out spin–orbit coupling, which narrows the ground state's gap by 0.10 eV. DD-RSH-CAM's share of exact exchange falls from 100% at short range to 9% at long range, which is the inverse of the crystal's electronic permittivity, and is half way between at 0.4 Å.", "Only the nearest neighbours are listed, so longer bonds may be left out.", "The remaining notes are on the crystal's structure and ground state.", "Without spin–orbit coupling, a narrow gap in r²SCAN+rVV10 of a compound of Sb, Te, Hg or Tl can be too wide as well as too narrow."], "caution": "Some of these results are doubtful; see the notes after them.", "values": {"host_band_gap_eV": 1.47, "stable_charges": [1, 0, -1], "transition_levels": [{"charges": "+1/0", "above_valence_band_eV": 0.44, "below_conduction_band_eV": 1.04}, {"charges": "0/-1", "above_valence_band_eV": 0.57, "below_conduction_band_eV": 0.9}]}, "structure": {"cell": {"a": 7.967, "c": 4.415}, "sites": [["Ba", "2a", 0, 0, 0], ["Te", "2c", 0, 0.5, 0.1175], ["Te", "4e", 0.2001, 0.7001, 0.4961]], "relaxed_in": "r²SCAN+rVV10", "starting_structure": "a calculated one from the Materials Project"}, "ground_state": {"method": "r²SCAN+rVV10", "program": "our DFT code", "energy_above_hull_meV_per_atom": 0, "magnetic_order": "none"}, "notes_on_the_results": {"notes": ["Charges from +1 to −1 were calculated, in a supercell of 48 atoms whose images lie 11.3 Å apart. There, at one mean-value k-point, away from Γ, VASP relaxed ten defect structures with PBEsol, and then, with r²SCAN+rVV10, the best at each charge that the defect held. A relaxation stops, often at its first step in the second functional, once it is predicted to gain under 4 meV more in the first or 8 meV in the second, and that gain is counted. One that runs out of steps may have up to 50 meV left. The size correction (after Kumagai and Oba) uses a static permittivity of 20 to 25 by axis. Of two sites it is on the one that is lowest at a charge of −1, by 0.70 eV in PBEsol. Its other charges were started only there, and on another site its levels may differ.", "As the Fermi level rises through the gap, the defect's charge goes from +1 to 0, then −1. (+1/0) lies 0.44 eV above the valence-band top and 1.04 eV below the conduction-band bottom. (0/−1) lies 0.57 eV above the valence-band top and 0.90 eV below the conduction-band bottom.", "Counting from the valence-band top, the study from r²SCAN+rVV10's energies, in HSE06's gap of 1.5 eV, has (+1/−1) at 0.55 eV. That puts (+1/−1) 0.95 eV below HSE06's conduction-band bottom.", "At a charge of −1, it has 2 Te at 2.83 Å, where Te had 2 Te at 2.81 Å. At a charge of 0, with one unpaired electron and 41% of the atoms' spin on one Sb, it has 2 Te at 2.81 Å, where Te had 2 Te at 2.81 Å, and lies 0.3 Å off the site. At a charge of +1, it has 3 Te at 2.77 to 2.91 Å, where Te had 2 Te at 2.81 Å, and lies 0.8 Å off the site.", "These further numbers aren't settled. Another state at a charge of 0 isn't counted, since a carrier has a wide orbital, which in so small a cell gains too much by exchange with itself. If it is counted, then by DD-RSH-CAM's own states, at +1, 0 and −1, (+1/0) lies 0.42 eV above the valence-band top, and (0/−1) lies 0.59 eV above the valence-band top. The energy of so spread a hole depends on the cell. At its one k-point, the perfect crystal's highest filled level lies 0.08 eV below the valence-band top, and the hole gains up to 0.14 eV by exchange with itself.", "The charge 0 is stable by only 0.06 eV, which is within this method's error, so it may not be stable at all."]}, "run_times": {"this_property": ["Our DFT code, r²SCAN DFPT permittivity and Born charges with their ground state (8 atoms, 80 k-points, further k-points of its own for the field's response): 21 s on 16 vCPUs (AMD EPYC).", "Our DFT code, RPA@r²SCAN dielectric matrix at one q-point with its ground state (8 atoms, 2 k-points, 1,169 empty bands, 150 eV screening cutoff): 23 s on 16 vCPUs (AMD EPYC).", "Our DFT code, DD-RSH-CAM single point (8 atoms, 54 k-points): 55 s on 16 vCPUs (AMD EPYC).", "Our DFT code, DD-RSH-CAM's screened stand-in single point with band energies (8 atoms, 54 k-points, bands at 6 k-points): 2.3 min on 16 vCPUs (AMD EPYC).", "Our DFT code, r²SCAN single point, 2 runs (8 atoms): 7 s (45 k-points) and 15 s (160 k-points) on 4 vCPUs (AMD EPYC).", "Our DFT code, r²SCAN single point with band energies, 5 runs (8 atoms): from 9 s (45 k-points, bands at 13 k-points) to 17 s (45 k-points, bands at 41 k-points) on 4 vCPUs, summing to 69 s.", "Our DFT code, HSE06 single point with band energies (8 atoms, 54 k-points, bands at 6 k-points): 2.2 min on 16 vCPUs (AMD EPYC).", "Our DFT code, r²SCAN DFPT Γ-point phonons, permittivity and Born charges with their ground state (8 atoms, 80 k-points, further k-points of its own for the field's response): 3.0 min on 4 vCPUs (Intel Xeon 6975P-C).", "pydefect, finite-size charge corrections, 14 runs: 2 to 6 s each on 4 vCPUs (AMD EPYC), summing to 44 s.", "Its runs, timed or not, include those on the perfect crystal, and the semilocal search for the defect's structures."]}}